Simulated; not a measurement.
{"formula": "Na4PbPd3O8", "space_group": "C2/m", "property": "orbital make-up of the electronic states", "method": {"name": "r²SCAN, with Löwdin's projections of the states", "program": "our DFT code", "known_error": "In our tests on 61 crystals, our DFT code and VASP agreed within 0.05 eV on a centre and 1 point on a share nine times in ten, but another choice of orbitals often changes a share by 10 to 60% of itself, and typically moves a centre by 0.1 eV, or by 0.3 for an early metal's d and 0.7 for a metal's p."}, "notes": ["Our DFT code projects the states on free atoms' orbitals, made orthogonal by Löwdin's method, and our own script averages over energy, so counts and shares are approximate.", "A shell's centre is the mean energy of the middle 80% of its filled states, over all its element's atoms, and its marks are the means around their 10% and 90% points. Its count includes its share of the bonds, so a formally empty shell has one too.", "What a shell has below the lowest energy that is counted, as in the 2s bands of N, O and F, is left out, so its count can be short.", "Energies are from the valence-band top, and states are counted down to −12 eV, or −17 for Pb 6s. A shell may have gaps between its marks, so its centre is a mean and needn't be a level. Weight in a distant band can pull a mark far out, and the centre too.", "The shares of the highest filled and the lowest empty state are means over any states that are degenerate with them. Those within 0.3 eV can differ, since a flatter band nearby can outweigh that state.", "The rest of the states lies in shells that aren't named, such as most elements' outer s, or in no orbital, as between the atoms. Most metals' empty p shells aren't projected on, so their neighbours' counts and shares take in part of that weight.", "These states are calculated without spin–orbit coupling, which would split Pb 6p."], "caution": "The crystal's structure or ground state is in some doubt; see the notes after the results.", "values": {"filled_shells": {"Pb 6s": {"electrons_per_atom": 1.0, "centre_eV": -7.58, "lower_mark_eV": -8.2, "upper_mark_eV": -3.3}, "Pb 6p": {"electrons_per_atom": 0.9, "centre_eV": -4.36, "lower_mark_eV": -5.9, "upper_mark_eV": -1.7}, "Pd 4d": {"electrons_per_atom": 8.3, "centre_eV": -2.65, "lower_mark_eV": -5.8, "upper_mark_eV": -0.5}, "O 2p": {"electrons_per_atom": 5.0, "centre_eV": -3.26, "lower_mark_eV": -5.7, "upper_mark_eV": -1.0}}, "shares_within_0.3_eV_of_the_valence_band_top_percent": {"Pd 4d": 52, "O 2p": 43, "Pb 6p": 1, "the rest": 4}, "shares_within_0.3_eV_of_the_conduction_band_bottom_percent": {"Pd 4d": 48, "O 2p": 39, "Pb 6p": 1, "the rest": 13}, "shares_of_the_highest_filled_state_percent": {"O 2p": 50, "Pd 4d": 45, "Pb 6s": 1, "the rest": 3}, "shares_of_the_lowest_empty_state_percent": {"Pd 4d": 43, "O 2p": 38, "the rest": 19}}, "structure": {"cell": {"a": 11.998, "b": 6.118, "c": 6.162, "beta": 117.15}, "sites": [["Na", "2a", 0, 0, 0], ["Na", "2b", 0, 0.5, 0], ["Na", "4f", 0.25, 0.25, 0.5], ["Pb", "2c", 0, 0, 0.5], ["Pd", "2d", 0, 0.5, 0.5], ["Pd", "4e", 0.25, 0.25, 0], ["O", "4i", 0.2093, 0, 0.7573], ["O", "4i", 0.3119, 0, 0.2497], ["O", "8j", 0.0359, 0.2637, 0.31]], "relaxed_in": "r²SCAN", "starting_structure": "a calculated one from the Alexandria database"}, "ground_state": {"method": "r²SCAN", "program": "our DFT code", "energy_above_hull_meV_per_atom": 61, "magnetic_order": "none"}, "notes_on_the_results": {"notes": ["The remaining notes are on the crystal's structure and ground state.", "In our tests on compounds of Rh, Ir, Pd, Pt or Au with oxygen or a halogen, so narrow a gap in r²SCAN was typically 45 to 65% narrower than HSE06's, which may itself be too wide."]}, "run_times": {"this_property": ["Our DFT code, r²SCAN single point with density of states (16 atoms, 6×6×6 k-mesh, 1,210-point k-mesh for the density of states): 51 s on 16 vCPUs (Intel Xeon)."]}}